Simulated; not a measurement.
{"formula": "LiGaS2", "space_group": "Pna2_1", "property": "relaxed structure and ground state", "method": {"name": "revPBE+D3", "program": "dft", "in_general": "The crystal is relaxed with density functional theory in a plane-wave PAW code, using revPBE+D3, with spin. That is revPBE, a GGA functional, with the D3(BJ) correction for dispersion forces. DFT starts from a learned potential's guess (PET-MAD or PET-OMat) where that lies near the starting structure, and from the starting structure too where the guess goes far. A few collinear magnetic orders are tried wherever a moment survives, and the relaxation keeps the starting symmetry unless such an order lowers it. All this is at 0 K, for perfectly ordered crystals, without zero-point energy, spin–orbit coupling or a Hubbard U."}, "values": {"volume_Å3_per_atom": 19.2, "density_g_per_cm3": 3.04, "formation_energy_eV_per_atom": -1.098, "band_gap_eV": 3.28, "least_direct_gap_eV": 3.28, "magnetic_order": "none"}, "structure": {"cell": {"a": 6.454, "b": 7.715, "c": 6.17}, "sites": [["Li", "4a", 0.0848, 0.1221, 0], ["Ga", "4a", 0.076, 0.6256, 0.0032], ["S", "4a", 0.0711, 0.6213, 0.3736], ["S", "4a", 0.0895, 0.1314, 0.3829]], "relaxed_in": "revPBE+D3", "starting_structure": "a measured one from the Crystallography Open Database", "before_relaxation": {"space_group": "Pna2_1", "cell": {"a": 6.513, "b": 7.863, "c": 6.218}, "sites": [["Li", "4a", 0.083, 0.123, 0], ["Ga", "4a", 0.0735, 0.626, 0.0068], ["S", "4a", 0.0662, 0.6164, 0.3734], ["S", "4a", 0.0944, 0.1367, 0.392]]}}, "measured": ["Measured at an unlisted temperature: a = 6.513 Å, b = 7.863 Å and c = 6.218 Å (Isaenko et al., Crystal Research and Technology 38, 379, 2003; COD 1531588). The relaxed volume is 3.5% smaller. In the measured cell, the relaxed fractional coordinates put every atom within 0.07 Å of its measured place."], "notes_on_the_results": {"notes": ["Relaxed LiGaS₂: space group Pna2_1, 16 atoms in the primitive cell, 19.20 Å³ per atom, 3.04 g/cm³", "Neighbours: Li has 4 S (2 at 2.35, 1 at 2.36 and 1 at 2.37 Å) [LiS₄ tetrahedron]. Ga has 4 S (1 at 2.27, 2 at 2.28 and 1 at 2.29 Å) [GaS₄ tetrahedron]. S1 has 2 Ga at 2.27 and 2.29 Å and 2 Li at 2.35 Å. S2 has 2 Ga at 2.28 Å and 2 Li at 2.36 and 2.37 Å. The shortest Li–Ga distance is 3.70 Å, Ga–Ga 3.75 Å and Li–Li 3.78 Å.", "Formation energy: −1.098 eV per atom, from bcc Li (space group Im-3m), α-Ga (space group Cmce) and orthorhombic S₈ (space group Fddd).", "Magnetism: no moments survive from a start with parallel spins.", "Band gap (revPBE+D3): 3.28 eV, direct, at Γ."]}, "run_times": {"this_calculation": ["revPBE+D3 single point, 2 runs (16 atoms): 9 s (36 k-points, spin-polarised) and 10 s (120 k-points) on 4 vCPUs (AMD EPYC).", "revPBE+D3 relaxation (16 atoms, 36 k-points, 6 steps): 10 s on 4 vCPUs (AMD EPYC).", "revPBE+D3 single point with band energies, 2 runs (16 atoms, 36 k-points): 9 s (bands at 21 k-points) and 14 s (bands at 55 k-points) on 4 vCPUs (AMD EPYC).", "s-dftd3, D3 dispersion energies at several volumes (16 atoms): 1 s on 4 vCPUs (AMD EPYC).", "Together these used 3.5 vCPU-minutes."]}}